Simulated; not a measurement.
{"material": "ZrO2 with La on 6.25% of the cation sites and W on 3.12% of the cation sites, stress-free", "series": ["Fluorite oxides with 2 La on cation sites and 1 W on cation sites, in a cell of 32 formula units, stress-free: the host changes", "ZrO2 with 2 X on cation sites and 1 W on cation sites, in a cell of 32 formula units, stress-free: the element X changes", "ZrO2 with 2n La on cation sites and n W on cation sites, in a cell of 32 formula units, stress-free: the number n changes"], "method": "Plane-wave PAW DFT in our DFT code, with static nuclei, in a neutral periodic cell of 32 formula units, Zr29La2WO64. Structures were searched with the learned potential PET-MAD, which also proposed the steps, and relaxed on r²SCAN+rVV10's forces at the k-point (¼, ¼, ¼). Values in r²SCAN, PBEsol and LDA are each relaxed again in that functional, on its own lattice, and HSE06's are single points on the r²SCAN+rVV10 structures. Energies, gaps and charges are taken on four k-points that include Γ, after a search for lower electronic states, which also tries spin in the main method, and in the others if the gap is narrow. A gap is between the last filled and the first empty level there, a defect's included. The smooth cutoff is centred at 570 eV, or 510 eV in HSE06. The cell's edges are free and its angles held. The polar phase's long axis is a, its polar and spacer layers alternate along b, and its polar axis is c. Space groups are those of the pure oxides. The starting state was tested for a plateau by relaxing its atoms further, towards 0.001 eV/Å, and then its cell if they moved, and any fall of over 0.5 meV per formula unit was kept. The reversed states and any minimum on a route weren't tested so. The cations are in one fixed quasi-random arrangement. Coordinations are Hoppe's effective ones, with their weighted bond lengths. The dopants' and vacancies' sites aren't searched again in the reversed state, so it can differ in energy. Uniform reversal is a climbing elastic band on which the rows of anions along c are held in step, as is the ions' net shift along a and b. The atoms are otherwise free. A barrier is its top over the starting state. That top wasn't tested for a second unstable direction, so a lower way may lie beside it. The polarisation is half the charge that a reversal moves along c, by Berry phases. Those phases, and the images' and the reversed state's energies, are at (¼, ¼, ¼). The steepest slope is the field along c at which the band's own path would run downhill throughout. Nothing is relaxed in a field, so it only estimates the intrinsic coercive field. Real films switch by nuclei and moving walls, at lower fields. The free path holds no atoms, and its barrier depends on the cell's size. It was searched with PET-MAD, on which its way between the saddles rests. The other methods have only the saddle that is highest in the main one.", "known_errors": ["The checks against measurements give mean differences, for r²SCAN+rVV10 unless another method is named. Our marks were set beforehand. A value's is in brackets, and changes between compositions or stresses have to be within 50% of their size, with 80% going the right way.", "The polarisation by the tetragonal route, against spontaneous ones inferred from Y-doped HfO2 films: 12% off on 3 values (mark 20%). This met our marks.", "That polarisation, against √3 times the remanent one of (111) HfO2 films with Ce, Y or Zr: 2.1 times as large on 5 values (mark 20%); the changes are 46% off; 2 of 2 go the right way. This missed our marks. A remanent value counts only the part of a film that is polar and switches.", "The steepest slope of a uniform reversal's energy against its polarisation, on the route where it's least, against the coercive fields along c of (111) HfO2 films with Ce, Y or Zr: 7.7 times as large on 5 values (mark 50%). This missed our marks. Films switch by nuclei and moving walls.", "Barriers have no measured values. Other dopants weren't checked, nor the effects of vacancies or strain.", "VASP's r²SCAN+rVV10 differs by 4% on 22 barriers (of 74 meV per formula unit on average).", "In undoped crystals, on 24 barriers (of 106 meV per formula unit on average), the differences from the RPA are 5% for r²SCAN+rVV10, 7% for r²SCAN, 5% for PBEsol, 9% for LDA and 12% for HSE06.", "The free path is searched twice, the second time harder, and the lower sound one is kept. ", "Our DFT code warns that the Berry phases' mesh is coarse, but 2×2×4 k-points changed 15 polarisations by 0.3% at most.", "Another quasi-random arrangement of the dopants changed 48 uniform barriers by 11% on average, and 37 meV per formula unit at most."], "doubts": ["Some of these results are doubtful; see the notes after them."], "starting_state": {"r²SCAN+rVV10": {"a_b_c_A": [5.3, 5.102, 5.119], "volume_per_cation_site_A3": 34.61, "by_element": {"La": {"coordination": 6.8, "bond_A": 2.377, "bader_charge_e": 2.15}, "Zr": {"coordination": 6.6, "bond_A": 2.147, "bader_charge_e": 2.69}, "W": {"coordination": 5.9, "bond_A": 1.955, "bader_charge_e": 3.12}, "O": {"coordination": 3.3, "bond_A": 2.14, "bader_charge_e": -1.33}}, "mean_anion_shifts_from_fluorite_A": {"tetragonal_along_a": 0.356, "polar_along_c": 0.278, "antipolar_along_c": 0.27}}, "gap_eV": {"r²SCAN+rVV10": 3.0, "HSE06": 4.05}}, "uniform_reversal": {"by the tetragonal structure": {"motion": "The threefold oxygens go back through their fluorite sites, and the same layers end polar.", "barrier_meV_per_formula_unit": {"r²SCAN+rVV10": 23.0, "r²SCAN": 21.5, "PBEsol": 23.3, "HSE06": 18.6}, "polarisation_uC_per_cm2": {"r²SCAN+rVV10": 50.7, "r²SCAN": 44.7, "PBEsol": 51.3, "LDA": 53.5}, "steepest_slope_as_a_field_there_and_back_MV_per_cm": {"r²SCAN+rVV10": [6.1, 8.1], "r²SCAN": [6.5, 7.5], "PBEsol": [6.4, 8.0], "LDA": [7.6, 8.5]}, "reversed_state's_energy_meV_per_formula_unit": {"r²SCAN+rVV10": -9.9, "r²SCAN": -9.7, "PBEsol": -9.1, "LDA": -9.5}, "r²SCAN+rVV10": {"band": "It began as a straight one by the undistorted tetragonal structure, since a band by way of the relaxed tetragonal minimum was higher.", "anions'_mean_travel_against_the_cations_A": 0.557, "effective_charge_of_an_anion_over_that_travel_e": -1.97, "images": {"charge_switched_uC_per_cm2": [0.0, 7.5, 14.9, 21.6, 27.0, 41.4, 51.5, 60.7, 71.8, 79.9, 87.4, 94.4, 101.5], "energy_meV_per_formula_unit": [0.0, 4.7, 14.0, 21.1, 22.9, 15.7, 9.6, 16.1, 20.2, 17.4, 7.2, -4.6, -9.9], "largest_force_left_eV_per_A": 0.04}}, "top": {"r²SCAN+rVV10": {"a_b_c_A": [5.305, 5.129, 5.122], "volume_per_cation_site_A3": 34.84, "by_element": {"La": {"coordination": 7.4, "bond_A": 2.405, "bader_charge_e": 2.16}, "Zr": {"coordination": 6.2, "bond_A": 2.136, "bader_charge_e": 2.69}, "W": {"coordination": 4.9, "bond_A": 1.881, "bader_charge_e": 3.12}, "O": {"coordination": 3.0, "bond_A": 2.128, "bader_charge_e": -1.33}}, "mean_anion_shifts_from_fluorite_A": {"tetragonal_along_a": 0.318, "polar_along_c": 0.123, "antipolar_along_c": 0.11}}, "gap_eV": {"r²SCAN+rVV10": 3.33, "HSE06": 4.39}}}, "with the layers changing roles": {"motion": "The spacer layers turn polar as the polar ones turn into spacers. Halfway is the Pbcn structure, or the tetragonal one where the antipolar shift vanishes.", "barrier_meV_per_formula_unit": {"r²SCAN+rVV10": 28.2, "r²SCAN": 27.3, "PBEsol": 27.0, "LDA": 25.3, "HSE06": 25.2}, "polarisation_uC_per_cm2": {"r²SCAN+rVV10": 51.4, "r²SCAN": 46.9, "PBEsol": 51.9, "LDA": 54.1}, "steepest_slope_as_a_field_there_and_back_MV_per_cm": {"r²SCAN+rVV10": [6.1, 7.4], "r²SCAN": [6.1, 6.8], "PBEsol": [6.3, 7.3], "LDA": [7.5, 7.7]}, "reversed_state's_energy_meV_per_formula_unit": {"r²SCAN+rVV10": 2.5, "r²SCAN": 4.1, "PBEsol": 2.1, "LDA": 1.8}, "antipolar_shift_near_halfway_A": {"r²SCAN+rVV10": 0.02, "r²SCAN": 0.02, "PBEsol": 0.01, "LDA": 0.01}, "r²SCAN+rVV10": {"anions'_mean_travel_against_the_cations_A": 0.563, "effective_charge_of_an_anion_over_that_travel_e": -1.97, "images": {"charge_switched_uC_per_cm2": [0.0, 6.3, 12.3, 18.4, 26.9, 32.1, 41.6, 52.5, 64.1, 72.5, 78.0, 84.0, 90.5, 96.7, 102.9], "energy_meV_per_formula_unit": [0.0, 3.7, 10.8, 18.5, 22.8, 21.7, 16.8, 12.2, 20.3, 27.1, 28.0, 25.1, 16.3, 6.8, 2.5], "largest_force_left_eV_per_A": 0.08}}, "top": {"r²SCAN+rVV10": {"a_b_c_A": [5.291, 5.126, 5.124], "volume_per_cation_site_A3": 34.74, "by_element": {"La": {"coordination": 7.3, "bond_A": 2.398, "bader_charge_e": 2.15}, "Zr": {"coordination": 6.3, "bond_A": 2.137, "bader_charge_e": 2.69}, "W": {"coordination": 5.6, "bond_A": 1.94, "bader_charge_e": 3.13}, "O": {"coordination": 3.1, "bond_A": 2.133, "bader_charge_e": -1.33}}, "mean_anion_shifts_from_fluorite_A": {"tetragonal_along_a": 0.315, "polar_along_c": -0.142, "antipolar_along_c": 0.124}}, "gap_eV": {"r²SCAN+rVV10": 3.13, "HSE06": 4.19}}}, "across the cation planes": {"motion": "The threefold oxygens go on through a plane of cations, by the Pbcm structure. That moves charge the opposite way to the other two routes.", "barrier_meV_per_formula_unit": {"r²SCAN+rVV10": 122.6, "r²SCAN": 137.6, "PBEsol": 126.1, "LDA": 123.4, "HSE06": 154.8}, "polarisation_uC_per_cm2": {"r²SCAN+rVV10": 67.1, "r²SCAN": 70.3, "PBEsol": 67.2, "LDA": 66.9}, "steepest_slope_as_a_field_there_and_back_MV_per_cm": {"r²SCAN+rVV10": [13.6, 13.4], "r²SCAN": [14.4, 14.3], "PBEsol": [14.5, 14.4], "LDA": [14.6, 14.6]}, "reversed_state's_energy_meV_per_formula_unit": {"r²SCAN+rVV10": 2.6, "r²SCAN": 4.1, "PBEsol": 2.2, "LDA": 1.8}, "r²SCAN+rVV10": {"anions'_mean_travel_against_the_cations_A": 0.717, "effective_charge_of_an_anion_over_that_travel_e": -2.02, "images": {"charge_switched_uC_per_cm2": [0.0, 8.1, 18.6, 32.3, 48.3, 66.8, 84.8, 100.8, 114.6, 125.5, 134.1], "energy_meV_per_formula_unit": [0.0, 6.8, 30.3, 70.2, 107.8, 122.4, 109.3, 74.6, 35.1, 10.0, 2.6], "largest_force_left_eV_per_A": 0.06}}, "top": {"r²SCAN+rVV10": {"a_b_c_A": [5.313, 5.03, 5.06], "volume_per_cation_site_A3": 33.8, "by_element": {"La": {"coordination": 6.9, "bond_A": 2.399, "bader_charge_e": 2.14}, "Zr": {"coordination": 6.2, "bond_A": 2.134, "bader_charge_e": 2.67}, "W": {"coordination": 5.7, "bond_A": 1.923, "bader_charge_e": 3.11}, "O": {"coordination": 3.0, "bond_A": 2.119, "bader_charge_e": -1.33}}, "mean_anion_shifts_from_fluorite_A": {"tetragonal_along_a": 0.366, "polar_along_c": 0.627, "antipolar_along_c": 0.626}}, "gap_eV": {"r²SCAN+rVV10": 2.91, "HSE06": 3.93}}}}, "easiest_uniform_route": {"r²SCAN+rVV10": "by the tetragonal structure", "r²SCAN": "by the tetragonal structure", "PBEsol": "by the tetragonal structure", "HSE06": "by the tetragonal structure"}, "lowest_free_path_found": {"search": "PET-MAD relaxed 14 paths, towards 3 reversed states. The one that was kept, by its r²SCAN+rVV10 top, began as the route by the tetragonal structure, taken as a moving front. It has 4 high summits in PET-MAD, of which r²SCAN+rVV10 refined 1.", "barrier_meV_per_formula_unit": {"r²SCAN+rVV10": 14.1, "r²SCAN": 11.4, "PBEsol": 14.6, "LDA": 15.6, "HSE06": 8.7}, "r²SCAN+rVV10": {"barrier_eV_per_cell": 0.45, "barrier_over_the_lowest_uniform_one": 0.61, "rows_of_oxygen_at_the_top": {"under a fifth of the way": 5, "on their way": 3, "over four fifths of the way": 0}}, "top": {"r²SCAN+rVV10": {"a_b_c_A": [5.305, 5.124, 5.131], "volume_per_cation_site_A3": 34.87, "by_element": {"La": {"coordination": 7.2, "bond_A": 2.401, "bader_charge_e": 2.16}, "Zr": {"coordination": 6.3, "bond_A": 2.139, "bader_charge_e": 2.69}, "W": {"coordination": 5.2, "bond_A": 1.891, "bader_charge_e": 3.13}, "O": {"coordination": 3.1, "bond_A": 2.13, "bader_charge_e": -1.33}}, "mean_anion_shifts_from_fluorite_A": {"tetragonal_along_a": 0.332, "polar_along_c": 0.168, "antipolar_along_c": 0.157}}, "gap_eV": {"r²SCAN+rVV10": 3.42, "HSE06": 4.49}}}, "changes": {"from": "ZrO2, stress-free", "the barrier to uniform reversal by the tetragonal structure, in meV per formula unit": {"r²SCAN+rVV10": -19.2, "r²SCAN": -19.3, "PBEsol": -18.2, "HSE06": -22.5, "methods_agree_on_the_sign": "yes"}, "the barrier to uniform reversal with the layers changing roles, in meV per formula unit": "Not compared, as the two cases' bands pass by different structures halfway.", "the barrier to uniform reversal across the cation planes, in meV per formula unit": {"r²SCAN+rVV10": -6.5, "r²SCAN": -4.8, "PBEsol": -8.7, "LDA": -7.3, "HSE06": -9.0, "methods_agree_on_the_sign": "yes"}, "the barrier on the lowest free path found, in meV per formula unit": {"r²SCAN+rVV10": -28.1, "r²SCAN": -29.4, "PBEsol": -27.0, "LDA": -22.7, "HSE06": -32.2, "methods_agree_on_the_sign": "yes", "note": "The two paths differ in kind, as only one has its rows in step at its top."}, "the polarisation that reverses by the tetragonal structure, in μC/cm²": {"r²SCAN+rVV10": -3.0, "r²SCAN": -7.0, "PBEsol": -3.2, "LDA": -2.9, "methods_agree_on_the_sign": "yes"}, "the polarisation that reverses across the cation planes, in μC/cm²": {"r²SCAN+rVV10": 0.6, "r²SCAN": 2.5, "PBEsol": 1.0, "LDA": 0.8, "methods_agree_on_the_sign": "yes"}}, "r²SCAN+rVV10_structure_at_the_top_by_the_tetragonal_structure": {"cell_A": [[10.61, 0.0, 0.0], [0.0, 10.258, 0.0], [0.0, 0.0, 10.243]], "fractional_positions": {"La": "0.0063 0.0007 0.0122; 0.4988 0.4938 0.5110", "Zr": "0.0086 0.0005 0.5117; 0.9899 0.2503 0.2630; 0.9957 0.2466 0.7557; 0.0056 0.5064 0.0033; 0.0006 0.5006 0.5142; 0.9912 0.7462 0.2625; 0.9898 0.7420 0.7557; 0.2394 0.0091 0.2589; 0.2451 0.0048 0.7593; 0.2620 0.2468 0.9990; 0.2618 0.2355 0.5090; 0.2427 0.5078 0.7602; 0.2719 0.7563 0.0176; 0.2529 0.7522 0.5175; 0.5083 0.0086 0.0132; 0.5063 0.9931 0.5112; 0.5089 0.2444 0.2643; 0.4942 0.2428 0.7622; 0.5086 0.5134 0.0098; 0.5110 0.7569 0.2582; 0.4928 0.7473 0.7609; 0.7451 0.0091 0.2582; 0.7456 0.9973 0.7599; 0.7602 0.2490 0.0056; 0.7606 0.2410 0.5148; 0.7400 0.5037 0.2583; 0.7417 0.5019 0.7604; 0.7616 0.7482 0.0059; 0.7560 0.7428 0.5061", "W": "0.2229 0.5006 0.2626", "O": "0.1504 0.1510 0.1439; 0.1038 0.1357 0.3888; 0.1470 0.1231 0.6326; 0.1232 0.1511 0.8783; 0.0716 0.4084 0.1704; 0.1617 0.3880 0.3925; 0.0931 0.3817 0.6475; 0.1669 0.4007 0.9128; 0.1615 0.6263 0.1449; 0.0947 0.6255 0.3852; 0.1392 0.6274 0.6345; 0.1026 0.6398 0.8889; 0.1097 0.8723 0.1709; 0.1677 0.8947 0.4163; 0.0900 0.8822 0.6594; 0.1782 0.8885 0.9053; 0.3982 0.1466 0.1312; 0.3553 0.0886 0.3943; 0.3982 0.1233 0.6327; 0.3613 0.1122 0.8853; 0.3153 0.4021 0.1546; 0.3981 0.3301 0.3960; 0.3372 0.3638 0.6545; 0.4166 0.3590 0.9110; 0.4138 0.6472 0.1300; 0.3267 0.5987 0.3710; 0.3796 0.6302 0.6477; 0.3539 0.6144 0.8945; 0.3546 0.8910 0.1507; 0.4194 0.8319 0.4183; 0.3417 0.8727 0.6514; 0.4216 0.8589 0.9100; 0.6467 0.1378 0.1356; 0.6051 0.1212 0.3858; 0.6489 0.1232 0.6343; 0.6055 0.1404 0.8895; 0.5704 0.4027 0.1665; 0.6656 0.3683 0.3948; 0.6023 0.3754 0.6728; 0.6692 0.4027 0.9223; 0.6555 0.6345 0.1324; 0.6132 0.6364 0.3778; 0.6473 0.6351 0.6422; 0.6061 0.6412 0.8874; 0.5980 0.8968 0.1565; 0.6634 0.8861 0.4044; 0.5877 0.8865 0.6610; 0.6645 0.8993 0.9140; 0.8849 0.1314 0.1468; 0.8560 0.1110 0.3924; 0.9012 0.1190 0.6350; 0.8518 0.1252 0.8764; 0.8317 0.3682 0.1540; 0.9144 0.3554 0.4125; 0.8439 0.3646 0.6555; 0.9200 0.3574 0.9079; 0.9036 0.6260 0.1320; 0.8523 0.6105 0.3871; 0.8920 0.6160 0.6356; 0.8551 0.6092 0.8879; 0.8443 0.8664 0.1571; 0.9167 0.8539 0.4109; 0.8377 0.8637 0.6485; 0.8992 0.8513 0.8905"}}, "notes_on_the_results": {"doubts": ["On the free path HSE06 has only a point at the r²SCAN+rVV10 top, and is much lower there. Its own top may lie elsewhere on that path and be higher."]}, "run_times": ["tighter r²SCAN+rVV10 relaxations of the phases in our DFT code, 12 runs (96 atoms): 44 to 84 s each on 8 vCPUs (AMD EPYC 9755).", "one route's r²SCAN+rVV10 relaxations and elastic bands in our DFT code, with starts and steps from PET-MAD, 4 runs (96 atoms): 568 to 2,666 s each on 8 vCPUs (AMD EPYC 9755).", "a search for paths with PET-MAD, and its r²SCAN+rVV10 saddles in our DFT code, 2 runs (96 atoms): 1,188 to 1,648 s each on 16 vCPUs (AMD EPYC 9755, Intel Xeon 6975P-C).", "r²SCAN+rVV10 single points in our DFT code, with a search for lower electronic states and Bader charges (96 atoms): 1,903 s on 8 vCPUs (AMD EPYC 9755).", "the phases, bands and saddle relaxed again in r²SCAN, in our DFT code, with steps from PET-MAD (96 atoms): 2,482 s on 8 vCPUs (AMD EPYC 9755).", "tighter r²SCAN relaxations of the phases in our DFT code (96 atoms): 199 s on 8 vCPUs (AMD EPYC 9755).", "r²SCAN single points in our DFT code, with a search for lower electronic states (96 atoms): 688 s on 8 vCPUs (AMD EPYC 9755).", "the phases, bands and saddle relaxed again in PBEsol, in our DFT code, with steps from PET-MAD (96 atoms): 1,668 s on 8 vCPUs (AMD EPYC 9755).", "tighter PBEsol relaxations of the phases in our DFT code (96 atoms): 202 s on 8 vCPUs (AMD EPYC 9755).", "PBEsol single points in our DFT code, with a search for lower electronic states (96 atoms): 172 s on 8 vCPUs (AMD EPYC 9755).", "the phases, bands and saddle relaxed again in LDA, in our DFT code, with steps from PET-MAD (96 atoms): 2,095 s on 8 vCPUs (AMD EPYC 9755).", "tighter LDA relaxations of the phases in our DFT code (96 atoms): 130 s on 8 vCPUs (AMD EPYC 9755).", "LDA single points in our DFT code, with a search for lower electronic states (96 atoms): 156 s on 8 vCPUs (AMD EPYC 9755).", "HSE06 single points in our DFT code, with a search for lower electronic states (96 atoms): 59 s on one H100.", "r²SCAN+rVV10 single points in our DFT code, with a search for lower electronic states and Berry phases (96 atoms): 1,941 s on 8 vCPUs (AMD EPYC 9755).", "r²SCAN single points in our DFT code, with a search for lower electronic states and Berry phases (96 atoms): 1,808 s on 8 vCPUs (AMD EPYC 9755).", "PBEsol single points in our DFT code, with a search for lower electronic states and Berry phases (96 atoms): 659 s on 8 vCPUs (AMD EPYC 9755).", "LDA single points in our DFT code, with a search for lower electronic states and Berry phases (96 atoms): 449 s on 8 vCPUs (AMD EPYC 9755).", "r²SCAN+rVV10 single points in our DFT code, with a search for lower electronic states, 2 runs (96 atoms): 182 s each on 8 vCPUs (AMD EPYC 9755)."]}